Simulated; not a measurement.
{"formula": "Rb3Nb(O2)4", "space_group": "I-42m", "property": "Bader charges", "method": {"name": "r²SCAN, with Bader's analysis of the density", "program": "our DFT code", "known_error": "In our tests on over 100 crystals, our DFT code's and VASP's mean charges of an element differed by 0.01 e in the median, and by about 0.3 e at most, in perchlorates, where our DFT code's match a calculation with all the electrons."}, "notes": ["A Bader charge is not an oxidation state: in a salt it's usually smaller, and in an alloy it also counts how the atoms share the space.", "Our own script averages the atoms' charges, and gives any maximum of the density on a bond between two like atoms of a non-metal or metalloid to those atoms.", "The remaining notes are on the crystal's structure and ground state.", "In a wide-gap oxide of Ti, V, Nb, Ta, Mo or W, the gap in r²SCAN is typically 0 to 15% below the measured edge of absorption, by our tests."], "values": {"mean_charges_e": {"Rb": 0.89, "Nb": 2.76, "O": -0.68}, "mean_basin_volumes_Å3": {"Rb": 25.2, "Nb": 8.9, "O": 14.5}}, "structure": {"cell": {"a": 7.1, "c": 7.961}, "sites": [["Rb", "2a", 0, 0, 0], ["Rb", "4d", 0, 0.5, 0.25], ["Nb", "2b", 0, 0, 0.5], ["O", "8i", 0.1353, 0.1353, 0.3149], ["O", "8i", 0.2045, 0.2045, 0.4795]], "relaxed_in": "r²SCAN", "starting_structure": "a calculated one from the Materials Project"}, "ground_state": {"method": "r²SCAN", "program": "our DFT code", "energy_above_hull_meV_per_atom": 79, "magnetic_order": "none"}, "run_times": {"this_property": ["Our DFT code, r²SCAN single point with Bader charges (12 atoms, 192 k-points): 18 s on 4 vCPUs (AMD EPYC)."]}}